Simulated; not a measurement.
{"formula": "C14H20Cl2N2Na2O7S2", "space_group": "C2", "property": "dielectric response", "method": {"name": "r²SCAN perturbation theory for the field, and r²SCAN+rVV10 finite displacements for the vibrations, at 0 K", "program": "dft"}, "notes": ["Harmonic stretches of bonds to H lie several per cent above the real ones.", "Any group that turns in the real crystal, and would add to the static permittivity, is held here in one orientation.", "The indices and the reflectance, at normal incidence, hold well below the gap and above the vibrations, and the polarisability is by Clausius and Mossotti's relation. A single permittivity is a mean over directions, and the single index and the reflectance follow from the mean electronic permittivity. The principal indices are listed lowest first, and the birefringence is their spread.", "Tensors have x along a and y in the plane of a and b, and a Born tensor is that of the atom at its site's listed position, with a row for each direction of the field. An element's sites are numbered in the structure's order.", "The listed frequencies are harmonic, at Γ and transverse, with each degenerate set given once. Stability away from Γ wasn't calculated.", "The static permittivity is for a cell that keeps its shape, so it leaves out any part from a piezoelectric strain.", "The remaining notes are on the crystal's structure and ground state.", "The gap in r²SCAN+rVV10 is typically 20 to 30% too narrow, by our tests."], "structure": {"cell": {"a": 10.746, "b": 6.477, "c": 14.363, "beta": 100.43}, "sites": [["Na", "4c", 0.1442, -0.002, 0.9748], ["C", "4c", 0.0427, 0.8678, 0.6962], ["C", "4c", 0.0972, 0.8837, 0.3361], ["C", "4c", 0.1398, 0.4165, 0.5971], ["C", "4c", 0.146, 0.9651, 0.4252], ["C", "4c", 0.1854, 0.8204, 0.2805], ["C", "4c", 0.1851, 0.3377, 0.6866], ["C", "4c", 0.2247, 0.4803, 0.5407], ["O", "2a", 0, 0.2732, 0], ["O", "4c", 0.0593, 0.8691, 0.1061], ["O", "4c", 0.2068, 0.6738, 0.9093], ["O", "4c", 0.2457, 0.1625, 0.8666], ["N", "4c", 0.0422, 0.529, 0.1683], ["H", "4c", 0.0165, 0.3663, 0.0546], ["H", "4c", 0.0385, 0.4295, 0.5734], ["H", "4c", 0.071, 0.7079, 0.7114], ["H", "4c", 0.0739, 0.955, 0.7612], ["H", "4c", 0.0929, 0.9259, 0.6421], ["H", "4c", 0.0803, 0.0181, 0.469], ["H", "4c", 0.1202, 0.2902, 0.7318], ["H", "4c", 0.1278, 0.6098, 0.8774], ["H", "4c", 0.1916, 0.5422, 0.4704], ["H", "4c", 0.2527, 0.7074, 0.8591], ["S", "4c", 0.1374, 0.7171, 0.1648], ["Cl", "4c", 0.1159, 0.3354, 0.2445]], "relaxed_in": "r²SCAN+rVV10", "starting_structure": "a measured one from the Crystallography Open Database"}, "values": {"static_permittivity": 3.87, "electronic_permittivity": 2.72, "ionic_permittivity": 1.15, "refractive_index": 1.65, "principal_refractive_indices": [1.604, 1.641, 1.705], "birefringence": 0.101, "reflectance_below_the_gap": 0.06, "electronic_polarisability_Å3_per_formula_unit": 42.8, "static_permittivity_tensor": [[3.93, 0, 0.29], [0, 3.93, 0], [0.29, 0, 3.75]], "electronic_permittivity_tensor": [[2.82, 0, 0.1], [0, 2.57, 0], [0.1, 0, 2.78]], "born_charges_e": [{"site": "Na", "mean": 1.26, "tensor": [[1.12, 0.11, -0.01], [0.12, 1.12, -0.02], [-0.03, 0, 1.53]]}, {"site": "C1", "mean": -0.08, "tensor": [[-0.13, 0.07, -0.22], [0.04, -0.07, -0.01], [-0.12, 0.01, -0.04]]}, {"site": "C2", "mean": 0.15, "tensor": [[0.52, 0.11, 0.37], [-0.03, -0.07, 0.01], [0.04, 0.05, 0.01]]}, {"site": "C3", "mean": -0.13, "tensor": [[0.02, -0.11, 0.15], [0.01, -0.18, 0.04], [0.01, -0.02, -0.22]]}, {"site": "C4", "mean": -0.18, "tensor": [[-0.19, -0.18, -0.35], [-0.07, -0.21, 0.01], [-0.1, 0.08, -0.15]]}, {"site": "C5", "mean": -0.37, "tensor": [[-0.35, -0.04, 0.05], [-0.15, -0.38, 0.05], [-0.07, -0.13, -0.38]]}, {"site": "C6", "mean": -0.11, "tensor": [[-0.11, 0.07, -0.16], [-0.07, -0.16, 0.06], [0.18, -0.01, -0.06]]}, {"site": "C7", "mean": 0.04, "tensor": [[0.15, 0.03, -0.02], [0.03, -0.1, -0.12], [0.01, -0.07, 0.08]]}, {"site": "O1", "mean": -1.21, "tensor": [[-0.85, 0, -0.22], [0, -0.97, 0], [-0.05, 0, -1.8]]}, {"site": "O2", "mean": -1.38, "tensor": [[-1.01, 0.24, -0.32], [0.08, -1.51, 0.33], [-0.37, 0.57, -1.63]]}, {"site": "O3", "mean": -1.01, "tensor": [[-1.27, -0.11, -0.07], [-0.14, -0.91, 0.06], [-0.08, -0.01, -0.86]]}, {"site": "O4", "mean": -1.3, "tensor": [[-1.7, -0.2, 0.35], [-0.05, -0.96, 0.19], [0.52, 0.18, -1.25]]}, {"site": "N", "mean": -1.02, "tensor": [[-0.98, -0.29, -0.18], [-0.7, -1.1, -0.57], [-0.05, -0.5, -0.99]]}, {"site": "H1", "mean": 0.63, "tensor": [[0.32, 0.1, 0.17], [0, 0.46, 0.41], [0.03, 0.49, 1.11]]}, {"site": "H2", "mean": 0.06, "tensor": [[-0.09, 0.03, -0.03], [0.01, 0.16, 0.07], [-0.06, 0.04, 0.11]]}, {"site": "H3", "mean": 0.05, "tensor": [[0.01, 0.01, -0.08], [0, 0, 0.03], [-0.06, 0.03, 0.13]]}, {"site": "H4", "mean": 0.07, "tensor": [[0.06, 0.03, -0.02], [0.05, 0.12, -0.11], [-0.01, -0.07, 0.04]]}, {"site": "H5", "mean": 0.01, "tensor": [[-0.04, -0.07, 0.17], [-0.02, 0.1, 0.11], [0.04, 0.06, -0.03]]}, {"site": "H6", "mean": 0.05, "tensor": [[-0.03, 0.08, 0.08], [0.07, 0.14, -0.07], [0.09, -0.08, 0.03]]}, {"site": "H7", "mean": 0.17, "tensor": [[0.21, -0.03, 0.04], [-0.05, 0.19, 0.01], [0, 0.02, 0.11]]}, {"site": "H8", "mean": 0.59, "tensor": [[1.02, 0.17, 0.28], [0.17, 0.37, 0.04], [0.28, 0.07, 0.38]]}, {"site": "H9", "mean": 0.08, "tensor": [[0.08, 0.03, -0.05], [0.02, 0.17, 0.04], [-0.03, 0.05, -0.03]]}, {"site": "H10", "mean": 0.46, "tensor": [[0.57, 0.08, -0.17], [0.14, 0.49, -0.17], [-0.13, -0.07, 0.32]]}, {"site": "S", "mean": 2.87, "tensor": [[2.63, 0.07, 0.01], [0.74, 3.08, 0.35], [-0.04, 0.06, 2.9]]}, {"site": "Cl", "mean": -0.3, "tensor": [[-0.37, 0.02, 0.1], [0.22, -0.27, 0.1], [-0.04, 0.07, -0.24]]}], "infrared_active_frequencies_cm-1": [49, 52, 54, 60, 69, 78, 89, 95, 97, 108, 110, 117, 123, 133, 135, 137, 151, 153, 157, 158, 180, 182, 186, 192, 193, 196, 202, 211, 215, 224, 230, 233, 243, 243, 252, 254, 265, 267, 312, 317, 334, 335, 357, 363, 410, 411, 445, 452, 471, 471, 477, 481, 499, 501, 510, 515, 546, 552, 574, 577, 578, 588, 645, 673, 675, 685, 698, 704, 706, 728, 729, 735, 755, 762, 773, 819, 821, 876, 893, 916, 920, 976, 982, 998, 1002, 1005, 1011, 1049, 1050, 1059, 1062, 1076, 1076, 1129, 1141, 1154, 1161, 1176, 1190, 1226, 1227, 1259, 1265, 1291, 1291, 1354, 1355, 1396, 1396, 1447, 1449, 1457, 1462, 1487, 1489, 1493, 1494, 1598, 1601, 1624, 1624, 1649, 1652, 1687, 3039, 3040, 3109, 3109, 3124, 3124, 3157, 3161, 3169, 3175, 3179, 3180, 3222, 3222, 3425, 3431, 3457, 3473, 3684, 3685], "permittivity_that_each_adds": [0.0, 0.0, 0.01, 0.0, 0.02, 0.0, 0.0, 0.03, 0.07, 0.06, 0.0, 0.03, 0.06, 0.02, 0.04, 0.05, 0.01, 0.01, 0.0, 0.01, 0.05, 0.0, 0.03, 0.03, 0.02, 0.0, 0.0, 0.0, 0.01, 0.05, 0.0, 0.01, 0.03, 0.01, 0.01, 0.0, 0.0, 0.04, 0.01, 0.0, 0.0, 0.01, 0.0, 0.0, 0.0, 0.0, 0.0, 0.0, 0.0, 0.0, 0.04, 0.03, 0.02, 0.05, 0.0, 0.01, 0.01, 0.0, 0.0, 0.01, 0.02, 0.01, 0.02, 0.01, 0.0, 0.0, 0.01, 0.01, 0.0, 0.0, 0.0, 0.0, 0.01, 0.0, 0.01, 0.0, 0.0, 0.0, 0.0, 0.01, 0.02, 0.0, 0.0, 0.0, 0.0, 0.0, 0.0, 0.0, 0.0, 0.0, 0.0, 0.0, 0.0, 0.02, 0.0, 0.0, 0.0, 0.0, 0.0, 0.0, 0.0, 0.01, 0.0, 0.0, 0.0, 0.0, 0.0, 0.0, 0.0, 0.0, 0.0, 0.0, 0.0, 0.0, 0.0, 0.0, 0.0, 0.0, 0.0, 0.0, 0.0, 0.0, 0.0, 0.0, 0.0, 0.0, 0.0, 0.0, 0.0, 0.0, 0.0, 0.0, 0.0, 0.0, 0.0, 0.0, 0.0, 0.0, 0.0, 0.0, 0.0, 0.01, 0.0, 0.0], "other_optical_frequencies_cm-1": [], "highest_polar_longitudinal_frequency_cm-1": 3689}, "ground_state": {"method": "r²SCAN+rVV10", "program": "dft", "energy_above_hull_meV_per_atom": 270, "magnetic_order": "none"}, "notes_on_the_results": {"notes": ["Light that passes straight through the layers has indices of 1.604 and 1.678, which differ by 0.075.", "For a field straight across the layers the static permittivity is 3.75. Of the 1.15 that the ions add to the mean permittivity, 0.07 comes from the vibration at 97 cm⁻¹ (kinetic energy 52% Cl, 19% O and 12% Na). The polar vibrations' mean frequency, weighted by what each adds and taken over inverse squares, is 172 cm⁻¹. That leaves out those under 95 cm⁻¹, which together add only 0.04.", "The lowest optical vibration's kinetic energy is 38% C, 21% O, 17% Cl and 11% S, and the highest one's 94% H.", "The remaining notes are on the crystal's structure and ground state.", "Its volume ends 5% smaller than in the measured structure from which it began. The calculation leaves out thermal and zero-point expansion."], "on_the_method": {"known_error": "In our tests against measurements, in r²SCAN, electronic permittivities of main-group and closed-shell compounds were typically 4% too high (65 crystals), and static ones under 20 were 4% off (85, mostly measured at room temperature), but no tested crystal was molecular or hydrogen-bonded."}}, "run_times": {"this_property": ["r²SCAN+rVV10 finite-difference Γ-point phonons with their ground state (49 atoms, 24 k-points): 18 min on 16 vCPUs (Intel Xeon).", "r²SCAN DFPT permittivity and Born charges with their ground state (49 atoms, 24 k-points, further k-points of its own for the field's response): 44 s on 16 vCPUs (Intel Xeon).", "Together these used 4.9 vCPU-hours."]}}